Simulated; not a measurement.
{"formula": "CrPS3", "space_group": "Pnma", "property": "band gap", "method": {"name": "HSE06, without phonons or spin–orbit coupling", "program": "dft", "known_error": "In our tests on 44 magnetic insulators of 3d metals, HSE06 missed the measured gap, mostly an edge of absorption, by 0.7 eV on average, and was usually too wide."}, "notes": ["HSE06 can open a false gap in a magnetic chalcogenide, pnictide or intermetallic compound of V, Cr, Fe, Co or Ni that is really a metal, or make a real gap far too wide: in one of our tests three times the measured one.", "Coordinates of k are in the reciprocal axes of the conventional cell.", "The remaining notes are on the crystal's structure and ground state.", "r²SCAN+rVV10 can choose the wrong magnetic order, or give one to a crystal that really has none."], "caution": "The crystal's structure or ground state is in some doubt; see the notes after the results.", "values": {"band_gap_eV": 1.38, "gap_type": "direct", "valence_top_at": "Γ", "conduction_bottom_at": "Γ", "least_direct_gap_eV": 1.38}, "structure": {"cell": {"a": 8.845, "b": 3.36, "c": 13.14}, "sites": [["Cr", "4c", 0.1365, 0.25, 0.0461], ["P", "4c", 0.0752, 0.25, 0.6438], ["S", "4c", 0.0183, 0.25, 0.8876], ["S", "4c", 0.1757, 0.25, 0.4965], ["S", "4c", 0.2831, 0.25, 0.2049]], "relaxed_in": "r²SCAN+rVV10", "starting_structure": "a guess, made by putting other elements into another crystal's structure, and relaxing or resizing it with learned potentials"}, "ground_state": {"method": "r²SCAN+rVV10", "program": "dft", "energy_above_hull_meV_per_atom": 95, "band_gap_eV": 0.64, "magnetic_order": "antiferromagnetic"}, "notes_on_the_results": {"notes": ["The conduction bands are as low at the zone-boundary point k = (0.5, 0, 0), to within 0.01 eV.", "The remaining notes are on the crystal's structure and ground state.", "Against the structure on which the magnetic orders were first compared, the lowest one's relaxation strains the crystal by up to 3.0% and shifts atoms by up to 0.09 Å."]}, "run_times": {"this_property": ["HSE06 single point with band energies (20 atoms, 24 k-points, bands at 3 k-points, spin-polarised): 52 s on 16 vCPUs (AMD EPYC)."]}}